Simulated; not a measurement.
{"formula": "Ba2NH", "space_group": "R-3m", "property": "point defect", "of": {"defect": "O on N's site"}, "method": {"name": "DD-RSH-CAM supercell at one k-point, with the atoms held where r²SCAN left them after a search in PBEsol, and corrected for its size", "program": "VASP 6.6.1, with our DFT code for the band gap and the permittivities, and pydefect 0.10.1 for the correction", "known_error": "Seventeen donors' levels were 0.19 eV from measured ones on average, but the six deeper than 0.1 eV were 0.4 off and the worst 1.7."}, "notes": ["Charges from +1 to −1 were calculated, in a supercell of 48 atoms whose images lie 10.8 Å apart. There, at one mean-value k-point, away from Γ, VASP relaxed ten defect structures with PBEsol, and then, with r²SCAN, the best at each charge that the defect held. A relaxation stops, often at its first step in the second functional, once it is predicted to gain under 4 meV more in the first or 8 meV in the second, and that gain is counted. One that runs out of steps may have up to 50 meV left. The size correction (after Kumagai and Oba) uses a static permittivity of 15 to 105 by axis.", "Only the nearest neighbours are listed, so longer bonds may be left out.", "A shallow level's depth isn't the hybrid's own, since the model takes its mass and permittivity from the study in r²SCAN.", "The remaining notes are on the crystal's structure and ground state.", "A real form can lie above another if it is made at high pressure or temperature. DFT can also misrank two forms, as r²SCAN puts rutile above anatase, and hcp Co above bcc.", "The gap in r²SCAN is typically 20 to 30% too narrow, by our tests."], "caution": "Some of these results are doubtful; see the notes after them.", "values": {"host_band_gap_eV": 2.41, "stable_charges": [1, 0], "further_charges_may_be_stable": true, "transition_levels": [{"charges": "+1/0", "above_valence_band_eV": 2.41, "below_conduction_band_eV": 0.0, "kind": "shallow donor"}]}, "structure": {"cell": {"a": 4.008, "c": 20.714}, "sites": [["Ba", "6c", 0, 0, 0.2609], ["N", "3a", 0, 0, 0], ["H", "3b", 0, 0, 0.5]], "relaxed_in": "r²SCAN", "starting_structure": "a measured one from the Crystallography Open Database"}, "ground_state": {"method": "r²SCAN", "program": "our DFT code", "energy_above_hull_meV_per_atom": 13, "magnetic_order": "none"}, "notes_on_the_results": {"notes": ["VASP then ran DD-RSH-CAM on two of the defect's structures and on the perfect cell, with the atoms held. Those are the states that were stable in r²SCAN or might become so, and the hybrid hasn't tested any other charge. The valence-band top is the perfect cell's highest level, moved by r²SCAN's step from its k-point to the true top, and the gap of 2.4 eV is DD-RSH-CAM's by our DFT code. DD-RSH-CAM's share of exact exchange falls from 100% at short range to 17% at long range, which is the inverse of the crystal's electronic permittivity, and is half way between at 0.4 Å.", "As the Fermi level rises through the gap, the defect's charge goes from +1 to 0. (+1/0) is shallow: no deeper state of its electron was found, and a hydrogen-like model with a calculated band mass of 0.86 free-electron masses binds it by under 0.01 eV. No negative state was found to be stable in the gap.", "Counting from the valence-band top, the study from r²SCAN's energies, in HSE06's gap of 2.0 eV, has (+1/0) shallow, under 0.01 eV from the conduction-band bottom by a hydrogen-like model.", "At a charge of +1, it has 6 Ba at 2.77 to 2.80 Å, where N had 6 Ba at 2.76 Å.", "In DD-RSH-CAM some of the charge is in a band at a charge of 0, so that state is left out.", "At a charge of −1 the extra electrons spread widely from each of the search's usual starting structures that settled in PBEsol, whose conduction band lies too low. So four distorted starting structures were relaxed again at a k-point where that band lies 0.23 eV higher. None gave a settled structure with those electrons localised in the gap. A DX centre isn't ruled out.", "These further numbers aren't settled. A state at a charge of 0 isn't counted, since some of the charge is in a band. If it is counted, then by DD-RSH-CAM's own states, at +1 and 0, (+1/0) lies 0.24 eV below the conduction-band bottom. The energy of so spread an electron depends on the cell. At its one k-point, the perfect crystal's lowest empty level lies 0.11 eV above the conduction-band bottom, and the electron gains up to 0.29 eV by exchange with itself.", "The remaining notes are on the crystal's structure and ground state.", "The crystal lies 13 meV per atom above another structure of this formula, one from OQMD in space group P-3m1."]}, "run_times": {"this_property": ["Our DFT code, r²SCAN DFPT permittivity and Born charges with their ground state (4 atoms, 196 k-points, further k-points of its own for the field's response): 17 s on 4 vCPUs (AMD EPYC).", "Our DFT code, RPA@r²SCAN dielectric matrix at one q-point with its ground state (4 atoms, 4 k-points, 862 empty bands, 150 eV screening cutoff): 9 s on 4 vCPUs (Intel Xeon).", "Our DFT code, DD-RSH-CAM single point (4 atoms, 196 k-points): 27 s on 16 vCPUs (Intel Xeon).", "Our DFT code, DD-RSH-CAM's screened stand-in single point with band energies (4 atoms, 196 k-points, bands at 5 k-points): 40 s on 16 vCPUs (Intel Xeon).", "Our DFT code, r²SCAN single point, 2 runs (4 atoms): 6 s (108 k-points) and 7 s (400 k-points) on 4 vCPUs (AMD EPYC).", "Our DFT code, HSE06 single point with band energies (4 atoms, 196 k-points, bands at 5 k-points): 43 s on 16 vCPUs (AMD EPYC).", "Our DFT code, r²SCAN single point with band energies (4 atoms, 196 k-points, bands at 4 k-points): 6 s on 4 vCPUs (AMD EPYC).", "Our DFT code, r²SCAN DFPT Γ-point phonons, permittivity and Born charges with their ground state (4 atoms, 196 k-points, further k-points of its own for the field's response): 27 s on 4 vCPUs (AMD EPYC).", "Our DFT code, r²SCAN DFPT Γ-point phonons with their ground state (4 atoms, 784 k-points): 12 s on 16 vCPUs (AMD EPYC).", "pydefect, finite-size charge corrections, 10 runs: 2 to 3 s each on 4 vCPUs (AMD EPYC), summing to 23 s.", "Its runs, timed or not, include those on the perfect crystal, and the semilocal search for the defect's structures."]}}